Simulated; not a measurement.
{"material": "amorphous GeO₂", "defect": "interstitial K", "method": "These results are calculated by density functional theory, in the hybrid HSE06 unless a key names another functional. The film is modelled by 6 periodic cells, with no surface, which were chosen from 11 for a low energy and a wide gap. First the learned potential PET-MAD-S 1.6 quenched them from the melt at about 60 K/ps, with springs to keep hot anions from pairing. r²SCAN then aged each by keeping whichever of over 100 local disturbances lowered it, and r²SCAN+rVV10 relaxed it to zero stress. Plain r²SCAN then relaxed its atoms once more. Each site is a random hollow of a cell. The film only relaxes about the defect, and isn't melted or annealed with it, so an impurity that was there during growth may be bonded otherwise. The search can move the defect by a bond or more, and to another place at each charge. Our plane-wave PAW DFT code relaxed each charge at fixed volume and spin, first in r²SCAN (500 eV) from distorted starts and from the neighbouring charges' structures, and then in HSE06 (450 eV) from the best of those, at the k-point (¼, ¼, ¼), with Γ too for the band edges. Spin–orbit coupling and zero-point motion are left out. Charged cells have Kumagai and Oba's correction, and vertical levels that of Gake et al., both in our own code, with the film's dielectric constants from perturbation theory in r²SCAN, at Γ in one to three of its cells.", "known_error": "In our tests, mostly on vacancies, H and main-group guests in oxides and nitrides, a site's thermodynamic level in HSE06 moved by 0.05 eV in VASP at the same structures (root mean square), by 0.2 in a cell four times as large, and by 0.2 with 60% more starts, which moved a mean of six sites by 0.1. Most hardly moved, and a few by 1 eV or more. Those starts moved HSE06's vertical levels by 0.4 eV, and formation energies in both HSE06 and r²SCAN by 0.2, apart from two sites in Si₃N₄. Where we compared them, HSE06's gaps of such cells lay from about 1.5 eV under measured ones (SiO₂ and AlN) to about 1 over (Nb₂O₅), so whether a level near an edge is in a real film's gap isn't settled.", "check_against_measurements": "In HSE06, eleven vertical levels in amorphous oxides were 0.9 eV from measured absorption, photoemission and detrapping energies (root mean square), which misses our bar of 0.6, though an absorption also has the attraction that these leave out. The error in a change was 1.2 eV, against 2.1 for predicting none. HSE06's thermodynamic levels in two silicate glasses failed against redox potentials in melts: under 80% of pairs were in order, and changes were worse than predicting none. A melt compensates each charge and these cells don't, and the errors follow the defect's charge, by about 1 eV for each unit.", "definitions": "A level is the Fermi level at which two relaxed charges are equal in energy, whatever barrier lies between them. A vertical level keeps the atoms of its first charge, and has no attraction between electron and hole. Each method's edges are its own highest filled and lowest empty levels of the same cell with nothing added. They can be tail states, and they and the film's own traps can lie on the miscoordinated atoms that a fast quench leaves. U is the level at which a charge gains an electron less that at which it loses one. It is given only at sites where every carrier is on or beside the defect, and the spin on the K changes in both steps with no bond between anions made or broken, so its mean needn't be the difference of the mean levels. A carrier counts as spread if under about half of it lies in a sphere of 15 atoms' volume. So small a cell can't hold a shallow, hydrogen-like state. A state with no unpaired electron is spin-restricted. Each method has its own state of each charge, which is the lowest that it found, except that one with a spread carrier has to be 0.7 eV lower to count, and one with a carrier trapped elsewhere 0.5 eV. Charges that weren't tried can be lower, as the film itself can trap further carriers. A bond is any contact within 0.45 Å of the covalent radii's sum that no third atom bridges at over 80°. Formation energies have the Fermi level at the method's own valence edge, and exchange atoms with bcc K. They leave out what the glass itself gained, where undoing the defect shows a gain. If the K held all the change, its formal valence would be the charge. An atom's spin or share is that in its Voronoi cell.", "charges_tried": ["+1", "0"], "site": "5 of 6", "place_angstrom": [10.09, 3.41, 2.92], "the_host_cells_atoms_by_number_of_bonds_in_r2scan": {"Ge": {"4": 36}, "O": {"2": 72}}, "structure_before_relaxing_made_from_the_r2scan_host": {"lattice_angstrom": [[12.326, -0.205, -0.277], [-0.206, 11.805, -0.128], [-0.279, -0.127, 11.4]], "positions_angstrom": {"Ge1": [4.34, 6.1, 3.84], "Ge2": [3.3, 0.14, 9.24], "Ge3": [2.19, 4.35, 8.9], "Ge4": [5.08, 2.06, 2.57], "Ge5": [4.16, 5.97, 7.0], "Ge6": [8.89, 7.92, 3.61], "Ge7": [11.45, 9.47, 8.55], "Ge8": [5.05, 1.23, 6.77], "Ge9": [4.36, 2.43, 10.8], "Ge10": [7.1, 5.72, 4.65], "Ge11": [1.97, 9.57, 7.82], "Ge12": [6.59, 3.94, 7.17], "Ge13": [1.63, 4.59, 3.51], "Ge14": [11.07, 9.94, 3.8], "Ge15": [8.91, 7.89, 9.43], "Ge16": [0.25, 2.47, 1.56], "Ge17": [8.96, 4.91, 8.85], "Ge18": [4.72, 11.15, 3.91], "Ge19": [4.97, 8.71, 7.75], "Ge20": [1.49, 6.27, 11.2], "Ge21": [6.52, 8.93, 5.05], "Ge22": [4.21, 7.78, 1.2], "Ge23": [-0.07, 11.8, -0.16], "Ge24": [9.91, 2.14, 8.42], "Ge25": [1.78, 11.07, 4.94], "Ge26": [0.57, 1.84, 8.25], "Ge27": [-0.16, 6.57, 2.27], "Ge28": [1.33, 9.04, 0.97], "Ge29": [6.85, 10.15, 9.62], "Ge30": [10.08, 4.5, 0.68], "Ge31": [7.22, 1.48, 10.13], "Ge32": [10.77, -0.15, 6.56], "Ge33": [2.85, 2.35, 4.96], "Ge34": [10.52, 0.23, 1.87], "Ge35": [8.05, 2.21, 1.78], "Ge36": [7.4, 8.48, 0.58], "O37": [3.23, 10.33, 4.32], "O38": [3.37, 3.57, 9.93], "O39": [3.03, 5.42, 2.92], "O40": [0.95, 1.52, 0.26], "O41": [9.11, 6.57, 8.31], "O42": [0.83, 5.72, 1.1], "O43": [0.9, 7.92, 10.92], "O44": [11.26, 3.22, 0.68], "O45": [4.82, 0.31, 2.57], "O46": [10.51, 10.1, 7.22], "O47": [8.13, 7.38, 10.91], "O48": [8.25, 8.95, 4.89], "O49": [11.92, 1.11, 2.44], "O50": [7.26, 4.5, 8.68], "O51": [7.61, 4.64, 5.91], "O52": [4.96, 4.43, 6.87], "O53": [0.27, 5.69, 3.72], "O54": [1.84, 3.76, 5.03], "O55": [7.19, -0.01, 9.24], "O56": [3.48, 6.52, 0.2], "O57": [4.59, 0.12, 8.04], "O58": [5.86, 2.55, 9.88], "O59": [3.05, 9.11, 1.33], "O60": [0.45, 8.76, 8.11], "O61": [2.81, 5.73, 8.04], "O62": [5.49, 0.42, 5.3], "O63": [8.57, 6.21, 3.86], "O64": [5.26, 9.51, 9.26], "O65": [1.95, 0.91, 4.52], "O66": [11.51, 1.82, 9.05], "O67": [6.77, 2.4, 2.94], "O68": [8.04, 8.41, 2.18], "O69": [6.19, 7.2, 5.11], "O70": [1.93, 1.17, 9.05], "O71": [0.47, 10.14, 4.3], "O72": [5.85, 9.59, 6.51], "O73": [3.6, 6.4, 5.4], "O74": [4.69, 7.49, 2.85], "O75": [10.52, 8.55, 9.69], "O76": [5.76, 5.04, 3.75], "O77": [10.76, 0.04, 0.12], "O78": [9.85, 3.79, 7.83], "O79": [0.74, 10.65, 0.89], "O80": [4.7, 2.92, 1.1], "O81": [6.48, 2.19, 7.13], "O82": [3.96, 0.72, 10.73], "O83": [5.35, 7.01, 7.78], "O84": [0.32, 8.25, 2.21], "O85": [8.77, 2.19, 9.74], "O86": [7.5, 10.12, -0.07], "O87": [5.73, 8.04, 0.39], "O88": [-0.04, 0.96, 6.87], "O89": [5.91, 9.89, 3.72], "O90": [9.18, 1.11, 2.51], "O91": [10.6, 8.24, 3.83], "O92": [9.54, 0.94, 7.18], "O93": [7.43, 1.29, 0.43], "O94": [7.95, 9.15, 8.67], "O95": [2.52, 10.31, 9.31], "O96": [3.27, 8.54, 7.31], "O97": [9.59, 4.95, 10.46], "O98": [1.19, 3.42, 7.83], "O99": [1.78, 10.89, 6.68], "O100": [1.07, 5.17, 9.96], "O101": [1.54, 3.29, 2.34], "O102": [10.51, 5.95, 1.6], "O103": [3.54, 2.09, 6.54], "O104": [10.4, 10.38, 2.26], "O105": [-0.26, 11.12, 9.6], "O106": [10.32, 11.2, 4.77], "O107": [8.61, 3.82, 1.36], "O108": [4.12, 2.75, 3.84], "K109": [10.09, 3.41, 2.92]}}, "gap_in_hse06_ev": 5.19, "gap_in_r2scan_ev": 3.9, "levels": [{"charges": "+1/0", "above_valence_edge_in_hse06_ev": 5.27, "below_conduction_edge_in_hse06_ev": -0.07, "above_valence_edge_in_r2scan_ev": 4.2, "notes_on_hse06": ["Here it lies above the conduction edge, so charge 0 is at best metastable.", "Here a carrier lies mainly on the film's atoms beyond the defect's first neighbours at charge 0, in a trap that the film has anyway or that the defect made."]}], "states_in_hse06": [{"charge": "+1", "unpaired_electrons": 0, "lowest_of_the_charges_tried_at_fermi_levels": "throughout the gap", "formation_energy_in_r2scan_ev": -6.03, "correction_included_in_hse06_ev": 0.5, "bonds_of_the_added_K": "O at 2.80, O at 2.84, O at 3.05, O at 3.11 Å", "unpaired_electrons_tried_in_either_method": [0], "starts": {"HSE06": 2, "r²SCAN": 7}, "largest_force_ev_per_angstrom": 0.009, "relaxed_positions_of_atoms_that_moved_over_0.15_angstrom": {"O61": [2.72, 5.61, 7.86], "K109": [12.23, 5.37, 6.25]}}, {"charge": "0", "unpaired_electrons": 1, "carriers": "some trapped elsewhere in the film", "formation_energy_in_r2scan_ev": -1.83, "bonds_of_the_added_K": "O at 2.68, O at 2.71, O at 3.04 Å", "atoms_with_most_spin": [{"atom": "Ge3", "spin": 0.44, "from_the_added_atom_angstrom": 3.5, "bonds": "O at 1.82, O at 1.87, O at 1.88, O at 1.93 Å"}, {"atom": "O38", "spin": 0.19, "from_the_added_atom_angstrom": 5.3, "bonds": "Ge at 1.71, Ge at 1.93 Å"}, {"atom": "O61", "spin": 0.14, "from_the_added_atom_angstrom": 2.7, "bonds": "Ge at 1.71, Ge at 1.88, K at 2.71 Å"}], "unpaired_electrons_tried_in_either_method": [1], "starts": {"HSE06": 3, "r²SCAN": 22}, "largest_force_ev_per_angstrom": 0.015, "relaxed_positions_of_atoms_that_moved_over_0.15_angstrom": {"Ge2": [3.21, 0.21, 9.32], "Ge3": [2.33, 4.26, 8.78], "Ge4": [5.17, 2.01, 2.69], "Ge5": [4.05, 6.0, 6.84], "Ge9": [4.23, 2.48, 10.96], "Ge13": [1.73, 4.54, 3.35], "Ge17": [8.8, 4.88, 8.92], "Ge20": [1.6, 6.26, 11.04], "Ge27": [-0.03, 6.54, 2.13], "Ge31": [7.07, 1.52, 10.14], "O38": [3.06, 3.62, 10.45], "O39": [3.17, 5.29, 2.79], "O42": [0.99, 5.71, 0.99], "O44": [11.38, 3.33, 0.43], "O47": [8.27, 7.47, 11.03], "O49": [11.79, 1.26, 2.36], "O50": [7.12, 4.54, 8.61], "O52": [4.93, 4.5, 6.63], "O53": [0.41, 5.67, 3.61], "O56": [3.57, 6.58, 0.07], "O57": [4.53, 0.19, 8.16], "O58": [5.68, 2.54, 9.92], "O60": [0.4, 8.85, 7.96], "O61": [2.56, 5.73, 7.62], "O62": [5.41, 0.35, 5.42], "O66": [11.35, 1.71, 9.03], "O67": [6.85, 2.32, 3.08], "O73": [3.62, 6.5, 5.21], "O80": [4.86, 2.88, 1.23], "O82": [3.82, 0.76, 10.84], "O83": [5.21, 6.96, 7.77], "O85": [8.59, 2.23, 9.64], "O90": [9.08, 0.84, 2.48], "O92": [9.45, 1.03, 7.07], "O97": [9.2, 4.87, 10.6], "O98": [0.9, 3.49, 7.84], "O100": [1.17, 5.32, 9.7], "O104": [10.59, 10.35, 2.24], "O107": [8.85, 3.69, 1.67], "K109": [12.37, 5.5, 6.35]}}]}